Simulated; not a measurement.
{"material": "amorphous SiO₂/largely crystalline HfO₂ with an oxide layer of 75% Al and 25% Ho", "family": "dipole layers between amorphous silica and largely crystalline hafnia", "design": {"dopant": "Al", "codopant": "Ho", "share": 25}, "added_cations_1e14_per_cm2": {"Al": 5.44, "Ho": 1.81}, "method": "Learned potentials made this structure. NEP89 quenched the two films, and PET-MAD relaxed them, and then, with every mass set to 25 u, melted the middle of the stack at 5000 K, held it at 3200 K for 4.5 ps, cooled it to 1400 K in 9 ps and then to 100 K, and relaxed it. r²SCAN in our DFT code at 500 eV (PAW, Γ point, dipole correction) then relaxed it for up to 12 steps, towards 0.12 eV/Å. Atoms tagged 0 stayed where the potentials put them, and those tagged 2 moved as one body. The undoped stacks' and crystalline oxides' values were calculated beforehand in our DFT code, with the same PAW files. A threshold shift is the vacuum step of a blank, which is the same stack with a layer of HfO₂, less this stack's. The learned potential is poor for open 4f shells, so it melted Y in place of Ho, and only the DFT relaxation tells the two apart. There Ho is trivalent, with its 4f electrons held in the core, so their levels are left out of the gap.", "check_against_measurements": "This method missed its check: for six elements, differences between mean shifts were 0.32 V off, where 0.25 was allowed and predicting no change gives 0.44. That supports a large change's direction, and not its size. The other quantities are unchecked. Measured with Al alone, in other stacks: +40 mV for each 10¹⁴/cm² (Suarez-Segovia et al., IEEE Electron Device Letters), and +0.12 V for 0.56 nm of its oxide (Zheng et al., IEEE Transactions on Electron Devices, 2022). No measured shift was compared for Ho.", "limits": "There is no silicon channel, gate metal or fixed charge, and the layer was put at the interface by hand. The potentials have no explicit long-range electrostatics. PET-MAD's energies favour large dipoles more than r²SCAN's do, so it probably exaggerates differences between layers. The slab's free faces can set its gap. The melt's height is fixed by an assumed volume for each oxide, which the added thickness mostly repeats.", "note": "This is one small glass. Its step scatters from glass to glass by 0.6 to 1.2 V, depending on the layer, so only the mean of many is a prediction. A state's shares are as our DFT code divides it among the atoms, and another division would give other shares.", "caution": "Some of these results are doubtful; see the notes after them.", "zero_of_the_shifts": "The blank only adds HfO₂ to HfO₂, which should shift nothing, yet its vacuum step lies 0.26 ± 0.05 V from that of the stack with no layer, for an unknown cause. So the zero of these shifts is unsure by about that much, and those from the blank were mostly more negative than the measured ones.", "threshold_shift_of_all_cells_V": {"mean": 0.084, "standard_error": 0.072, "cells": 127, "mean_from_the_stack_with_no_layer": 0.348}, "r2SCAN": {"vacuum_step_hafnia_less_silica_eV": -2.651, "slab_gap_eV": 3.251, "highest_filled_state_shares": {"O": 0.95, "Si": 0.03, "Hf": 0.01, "Al": 0.01, "Ho": 0.0}, "lowest_empty_state_shares": {"O": 0.4, "Si": 0.0, "Hf": 0.6, "Al": 0.0, "Ho": 0.0}, "threshold_shift_V": 0.821, "largest_force_left_eV_per_angstrom": 0.04, "dopants": {"Al": {"effective_coordination_number": 3.9, "oxygen_bond_angstrom": 1.765, "share_of_its_oxygens_on_Si": 0.62, "share_of_its_oxygens_on_Hf": 0.43}, "Ho": {"effective_coordination_number": 5.19, "oxygen_bond_angstrom": 2.198, "share_of_its_oxygens_on_Si": 0.27, "share_of_its_oxygens_on_Hf": 0.73}}, "Si_O_Si_bridges": 40, "oxygens_on_one_Si": 16, "O_O_bonds": 0}, "structure_from_the_learned_potentials": {"cell_angstrom": [10.5, 10.5, 29.0], "elements": "O O Si O O Si O O O O Si Si O Si O O Si Si Si O Si O O O Si Si O O O O Si Si O O O O Si O O O O O Si O Si Si O Si O O O O Si O O O O O O O O Si O Si Si Si O O Si O O O O O Hf O O O O O O Hf Hf Hf Hf O Hf Hf O O O O O O O Hf O Hf O O O O O O Hf O Hf Hf O O Hf O Hf O O O O O Hf Hf Hf O O Hf O O O Hf O O O Hf Hf O O Hf O O O O Hf Hf O O Al Al O O O O O O O Al Ho O Al Al O Al O Ho O O", "tags": "10011100110111100111001010010100011010000001010000110001011001111111010121122121211112211111222221211221122211222122111111112222111221221211222211111111111111111111", "positions_angstrom": [[8.098, 5.277, 14.422], [4.109, 6.675, 7.565], [1.584, 4.051, 8.088], [9.291, 9.471, 12.324], [7.101, 5.457, 11.429], [1.402, 4.032, 11.224], [2.352, 7.379, 5.812], [8.678, 5.124, 7.705], [4.57, 9.666, 10.459], [8.654, 3.486, 9.767], [1.629, 8.667, 6.532], [8.432, 6.672, 15.09], [2.463, 0.033, 12.336], [1.309, 9.282, 9.551], [4.749, 8.621, 15.112], [1.655, 8.47, 8.159], [7.398, 9.168, 8.621], [2.206, 8.948, 12.293], [9.098, 10.096, 10.87], [2.589, 2.919, 11.866], [3.836, 0.393, 6.39], [2.869, 3.189, 7.62], [1.374, 5.34, 12.096], [0.127, 3.354, 7.924], [4.928, 8.511, 11.592], [7.943, 5.652, 6.341], [7.91, 9.407, 5.521], [1.752, 8.398, 10.828], [6.96, 10.434, 7.701], [6.001, 8.917, 12.78], [5.672, 6.67, 7.985], [6.789, 10.482, 6.08], [5.194, 10.15, 5.84], [4.282, 1.798, 10.172], [3.624, 8.148, 12.561], [5.534, 3.272, 6.746], [10.377, 2.481, 14.904], [0.074, 8.82, 6.044], [6.182, 8.06, 8.68], [6.534, 6.389, 6.654], [7.602, 4.289, 5.469], [2.514, 9.981, 6.138], [3.943, 3.288, 6.391], [2.208, 0.13, 9.614], [9.007, 8.393, 6.247], [6.218, 8.975, 14.437], [3.984, 0.674, 7.996], [2.973, 6.073, 6.559], [8.116, 2.613, 7.372], [3.692, 1.853, 5.636], [5.64, 4.828, 13.575], [1.807, 4.276, 9.687], [9.042, 3.619, 8.22], [3.614, 4.779, 5.737], [7.008, 1.477, 5.436], [5.152, 7.05, 10.924], [8.846, 6.849, 5.694], [0.112, 3.107, 11.364], [8.927, 1.182, 10.948], [8.65, 8.45, 7.845], [5.913, 5.393, 8.953], [3.805, 0.376, 9.585], [10.28, 9.726, 9.791], [9.033, 2.768, 11.184], [4.235, 2.877, 11.341], [5.763, 5.553, 10.589], [6.886, 10.318, 14.991], [4.651, 4.371, 10.924], [7.038, 2.917, 6.206], [7.745, 9.53, 10.139], [1.665, 5.462, 7.31], [4.964, 2.3, 12.634], [0.362, 6.027, 23.558], [1.015, 4.38, 17.829], [2.475, 4.42, 19.398], [8.003, 7.768, 21.549], [5.282, 0.773, 21.744], [1.202, 8.505, 13.439], [8.047, 2.517, 23.503], [3.277, 9.565, 19.824], [0.357, 2.527, 23.563], [4.594, 3.22, 14.359], [2.458, 7.738, 19.393], [10.201, 5.936, 18.124], [4.986, 6.169, 17.933], [0.355, 9.53, 23.564], [6.755, 4.268, 23.131], [7.677, 8.064, 19.569], [9.216, 9.407, 19.836], [3.353, 1.346, 17.557], [0.671, 7.996, 18.054], [6.183, 4.696, 18.706], [8.003, 4.266, 21.545], [8.047, 9.514, 23.509], [5.282, 4.273, 21.741], [1.505, 7.778, 23.135], [0.032, 0.775, 21.747], [2.645, 0.962, 19.434], [2.753, 7.784, 21.548], [3.932, 2.522, 19.919], [8.786, 0.311, 17.464], [8.003, 0.765, 21.551], [5.282, 7.776, 21.743], [9.27, 2.361, 19.859], [4.392, 6.312, 14.346], [0.03, 7.778, 21.748], [4.167, 2.524, 22.03], [6.753, 7.769, 23.134], [0.829, 0.503, 18.535], [3.694, 4.478, 17.873], [1.503, 0.778, 23.138], [8.052, 6.012, 23.504], [9.418, 2.522, 22.032], [3.033, 1.747, 14.592], [5.606, 2.521, 23.558], [2.798, 9.529, 23.508], [6.864, 2.219, 19.068], [0.746, 1.801, 16.302], [7.815, 4.001, 19.441], [0.188, 9.713, 17.171], [0.061, 2.613, 18.157], [1.416, 2.67, 19.618], [9.712, 7.23, 14.239], [8.007, 0.607, 19.39], [2.754, 4.276, 21.545], [2.803, 6.028, 23.499], [2.8, 2.531, 23.506], [9.42, 6.022, 22.032], [1.251, 6.077, 19.629], [5.19, 5.951, 16.023], [3.85, 6.199, 19.85], [9.416, 9.525, 22.035], [6.752, 0.768, 23.135], [3.523, 7.74, 17.68], [5.61, 6.022, 23.555], [4.17, 6.025, 22.026], [8.909, 6.1, 19.721], [0.032, 4.273, 21.747], [2.075, 9.822, 16.206], [9.055, 6.64, 16.629], [1.508, 4.276, 23.133], [4.166, 9.525, 22.033], [5.605, 9.521, 23.561], [2.753, 0.782, 21.551], [3.222, 8.43, 16.046], [2.09, 1.53, 13.071], [3.203, 4.721, 14.326], [9.094, 4.093, 17.945], [6.634, 9.733, 19.584], [8.879, 2.033, 15.278], [6.541, 7.331, 18.231], [2.631, 7.06, 15.161], [0.22, 4.03, 14.921], [2.423, 1.1, 16.095], [5.088, 2.789, 17.907], [7.182, 7.716, 14.846], [8.359, 0.434, 15.652], [7.34, 4.669, 12.98], [5.575, 2.681, 15.88], [10.041, 8.886, 13.755], [0.488, 1.628, 13.683], [1.083, 5.812, 14.125], [9.724, 9.763, 15.31], [8.172, 3.236, 12.432]]}, "structure_after_r2SCAN": {"cell_angstrom": [10.5, 10.5, 29.0], "elements": "O O Si O O Si O O O O Si Si O Si O O Si Si Si O Si O O O Si Si O O O O Si Si O O O O Si O O O O O Si O Si Si O Si O O O O Si O O O O O O O O Si O Si Si Si O O Si O O O O O Hf O O O O O O Hf Hf Hf Hf O Hf Hf O O O O O O O Hf O Hf O O O O O O Hf O Hf Hf O O Hf O Hf O O O O O Hf Hf Hf O O Hf O O O Hf O O O Hf Hf O O Hf O O O O Hf Hf O O Al Al O O O O O O O Al Ho O Al Al O Al O Ho O O", "tags": "10011100110111100111001010010100011010000001010000110001011001111111010121122121211112211111222221211221122211222122111111112222111221221211222211111111111111111111", "positions_angstrom": [[7.974, 5.32, 14.455], [4.109, 6.675, 7.565], [1.584, 4.051, 8.088], [9.234, 9.476, 12.281], [7.08, 5.483, 11.429], [1.416, 4.061, 11.206], [2.352, 7.379, 5.812], [8.678, 5.124, 7.705], [4.504, 9.627, 10.412], [8.655, 3.508, 9.77], [1.629, 8.667, 6.532], [8.309, 6.745, 15.047], [2.431, 0.02, 12.328], [1.272, 9.3, 9.523], [4.638, 8.725, 15.038], [1.655, 8.47, 8.159], [7.398, 9.168, 8.621], [2.143, 8.944, 12.265], [9.071, 10.138, 10.841], [2.589, 2.933, 11.852], [3.836, 0.393, 6.39], [2.869, 3.189, 7.62], [1.395, 5.388, 12.053], [0.127, 3.354, 7.924], [4.857, 8.49, 11.543], [7.943, 5.652, 6.341], [7.91, 9.407, 5.521], [1.693, 8.407, 10.803], [6.96, 10.434, 7.701], [5.912, 8.943, 12.716], [5.672, 6.67, 7.985], [6.789, 10.482, 6.08], [5.194, 10.15, 5.84], [4.258, 1.766, 10.174], [3.555, 8.121, 12.53], [5.534, 3.272, 6.746], [10.294, 2.524, 14.771], [0.074, 8.82, 6.044], [6.182, 8.06, 8.68], [6.534, 6.389, 6.654], [7.602, 4.289, 5.469], [2.514, 9.981, 6.138], [3.943, 3.288, 6.391], [2.17, 0.148, 9.6], [9.007, 8.393, 6.247], [6.106, 9.043, 14.362], [3.984, 0.674, 7.996], [2.973, 6.073, 6.559], [8.116, 2.613, 7.372], [3.692, 1.853, 5.636], [5.562, 4.865, 13.521], [1.826, 4.289, 9.677], [9.042, 3.619, 8.22], [3.614, 4.779, 5.737], [7.008, 1.477, 5.436], [5.091, 7.017, 10.927], [8.846, 6.849, 5.694], [0.125, 3.139, 11.36], [8.922, 1.222, 10.978], [8.65, 8.45, 7.845], [5.913, 5.393, 8.953], [3.77, 0.364, 9.562], [10.253, 9.778, 9.764], [9.04, 2.81, 11.187], [4.236, 2.858, 11.32], [5.748, 5.541, 10.577], [6.769, 10.395, 14.897], [4.651, 4.345, 10.895], [7.038, 2.917, 6.206], [7.718, 9.574, 10.129], [1.665, 5.462, 7.31], [4.975, 2.3, 12.617], [0.06, 6.133, 23.427], [0.803, 4.471, 17.692], [2.252, 4.5, 19.253], [7.701, 7.874, 21.418], [4.98, 0.879, 21.613], [1.12, 8.505, 13.4], [7.745, 2.622, 23.372], [3.067, 9.656, 19.723], [0.055, 2.633, 23.432], [4.501, 3.263, 14.288], [2.248, 7.83, 19.262], [10.009, 6.016, 18.053], [4.77, 6.251, 17.795], [0.053, 9.636, 23.433], [6.453, 4.374, 23.0], [7.481, 8.15, 19.414], [8.998, 9.524, 19.724], [3.202, 1.402, 17.464], [0.503, 8.075, 17.956], [5.95, 4.777, 18.587], [7.701, 4.372, 21.414], [7.745, 9.619, 23.378], [4.98, 4.379, 21.61], [1.203, 7.884, 23.004], [-0.27, 0.881, 21.616], [2.42, 1.05, 19.305], [2.45, 7.89, 21.417], [3.671, 2.648, 19.798], [8.639, 0.433, 17.348], [7.7, 0.871, 21.42], [4.98, 7.882, 21.612], [9.034, 2.456, 19.731], [4.284, 6.361, 14.214], [-0.272, 7.884, 21.617], [3.865, 2.63, 21.899], [6.451, 7.874, 23.003], [0.642, 0.576, 18.418], [3.475, 4.561, 17.726], [1.201, 0.884, 23.007], [7.75, 6.118, 23.373], [9.116, 2.628, 21.901], [2.947, 1.793, 14.522], [5.304, 2.627, 23.427], [2.496, 9.635, 23.377], [6.631, 2.313, 18.943], [0.638, 1.888, 16.199], [7.584, 4.098, 19.302], [0.03, 9.779, 17.058], [-0.164, 2.698, 18.006], [1.175, 2.757, 19.467], [9.625, 7.241, 14.207], [7.773, 0.707, 19.245], [2.451, 4.382, 21.414], [2.501, 6.134, 23.368], [2.498, 2.637, 23.376], [9.118, 6.128, 21.901], [1.029, 6.161, 19.527], [5.08, 6.064, 15.914], [3.607, 6.282, 19.731], [9.114, 9.631, 21.904], [6.45, 0.874, 23.004], [3.344, 7.834, 17.573], [5.307, 6.128, 23.424], [3.868, 6.131, 21.895], [8.677, 6.182, 19.633], [-0.27, 4.379, 21.616], [1.924, 9.88, 16.109], [8.865, 6.816, 16.609], [1.206, 4.381, 23.002], [3.864, 9.631, 21.902], [5.303, 9.627, 23.43], [2.451, 0.888, 21.42], [3.102, 8.505, 15.926], [2.027, 1.539, 12.998], [3.115, 4.769, 14.263], [8.888, 4.201, 17.832], [6.427, 9.813, 19.418], [8.797, 2.106, 15.174], [6.311, 7.41, 18.134], [2.543, 7.105, 15.079], [0.148, 4.066, 14.75], [2.288, 1.151, 15.997], [4.87, 2.885, 17.812], [7.084, 7.797, 14.765], [8.241, 0.519, 15.532], [7.288, 4.698, 12.979], [5.465, 2.77, 15.832], [9.958, 8.892, 13.701], [0.418, 1.613, 13.602], [1.015, 5.862, 14.045], [9.589, 9.818, 15.215], [8.199, 3.306, 12.444]]}, "notes_on_the_results": {"known_limit": "Where our DFT code holds a lanthanide's 4f shell in the core, it uses pslibrary's PAW files with an added f projector. That projector was set by agreement with VASP, so a repeat in VASP isn't wholly independent. "}, "run_times": ["melt and quench of 2 cells with the learned potential PET-MAD, 64 runs (164 atoms): 3,241 to 6,886 s each on 4 vCPUs (AMD EPYC, Intel Xeon).", "r²SCAN relaxation in our DFT code, 128 runs (164 atoms): 120 to 968 s each on 16 vCPUs (AMD EPYC, Intel Xeon).", "HSE06 single point in our DFT code, 4 runs (164 atoms): 566 to 756 s each on 16 vCPUs (AMD EPYC, Intel Xeon)."]}